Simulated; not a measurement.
{"formula": "Sr4AuO6", "space_group": "R-3c", "property": "magnetic moments under pressure", "method": {"name": "r²SCAN, from cells of slightly less and more volume with the shape and atoms relaxed, at 0 K", "program": "dft", "known_error": "In our tests of r²SCAN on three strongly magnetic metals, the net moment's fall with pressure was within 12% of the measured one in two of them, but three times too small in YFe₂, and in 29 crystals whose d ln m/d ln V was 1 or more, another meta-GGA found no magnetic order in half, and typically differed by a factor of two in the rest."}, "notes": ["The values leave out spin–orbit coupling.", "The remaining notes are on the crystal's structure and ground state.", "Without a U, r²SCAN can turn an insulating oxide or halide with moments into a metal.", "r²SCAN can give a metal moments that are too large, or that the real one lacks, and can choose the wrong order."], "caution": "Some of these results are doubtful; see the notes after them.", "structure": {"cell": {"a": 9.84, "c": 12}, "sites": [["Sr", "6a", 0, 0, 0.25], ["Sr", "18e", 0.3695, 0, 0.25], ["Au", "6b", 0, 0, 0], ["O", "36f", 0.0315, 0.1913, 0.3967]], "relaxed_in": "r²SCAN", "starting_structure": "a calculated one from the Alexandria database"}, "values": {"log_moment_slope_with_log_volume": 0.07, "hydrostatic_bulk_modulus_GPa": 98.3}, "ground_state": {"method": "r²SCAN", "program": "dft", "energy_above_hull_meV_per_atom": 102, "magnetic_order": "ferromagnetic", "kind_of_order_is_decided_in_this_method": false}, "notes_on_the_results": {"notes": ["With 2% less and more volume (steps of 0.02 in ln V), and the shape and atoms relaxed, in the same magnetic order, the pressure changes by +2.06 and −1.88 GPa, which is a bulk modulus of 98.3 GPa. Each 1% of volume changes a by 0.38% and c by 0.24%.", "The integral of the spin density's size, which is 0.10 μB per atom, changes by −0.14% when squeezed and by +0.14% when stretched, so d ln m/d ln V is 0.07. The net moment doesn't change.", "A small strain leads to a lower energy, so the structure may be unstable, and these results are for it with its symmetry kept.", "The remaining notes are on the crystal's structure and ground state.", "The magnetic order is undecided, since the lowest states are too close to rank with confidence.", "The Au ions lie on a symmetry axis and, by a rough count from the net moment, may have their d level partly filled. Uniform strains that split it led to no clearly lower state, but no run started from a Jahn–Teller distortion that alternates from ion to ion. So r²SCAN could have missed a gap that needs such a distortion, or an order of the orbitals or charges.", "The ground state's Fermi level lies about 0.3 eV above a gap of about 1.2 eV, with 2 electrons between them for every 22 atoms."]}, "run_times": {"this_property": ["r²SCAN relaxation in a fixed cell, 5 runs (22 atoms, 256 k-points, spin-polarised): from 27 s to 72 s (both of those: 1 step) on 16 vCPUs, summing to 3.2 min."]}}